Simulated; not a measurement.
{"formula": "Ag4Zn3In", "space_group": "Immm", "property": "plasma frequency and Fermi velocity", "method": {"name": "r²SCAN", "program": "The DFT code and BoltzTraP2 26.3.1", "known_error": "In our tests on 28 metals, its plasma frequencies missed the measured ones by 13% in the median and were mostly too high, most of all in the magnets Fe and FeSn, at 1.7 and 2.6 times the measured."}, "notes": ["BoltzTraP2 interpolated the bands from 10474 irreducible k-points. The sums over the Fermi surface are at 300 K, without spin–orbit coupling. The plasma frequency is Drude's, unscreened. All electrons are taken to have one mean free path λ, which isn't calculated. Correlations that make electrons heavier are left out."], "values": {"plasma_frequency_eV": 7.26, "rms_fermi_velocity_1e5_m_per_s": 12.4, "resistivity_times_mean_free_path_1e-16_ohm_m2": 12.1, "lowest_plasma_frequency_eV": 6.34, "highest_plasma_frequency_eV": 7.83, "resistivity_times_mean_free_path_along_best_axis_1e-16_ohm_m2": 10.5, "resistivity_times_mean_free_path_along_worst_axis_1e-16_ohm_m2": 16.0}, "structure": {"cell": {"a": 3.223, "b": 4.59, "c": 18.196}, "sites": [["Ag", "4i", 0, 0, 0.1184], ["Ag", "4i", 0, 0, 0.3568], ["Zn", "2b", 0, 0.5, 0.5], ["Zn", "4j", 0.5, 0, 0.2388], ["In", "2d", 0.5, 0, 0.5]], "relaxed_in": "r²SCAN", "starting_structure": "a calculated one from the Alexandria database"}, "ground_state": {"method": "r²SCAN", "program": "dft", "energy_above_hull_meV_per_atom": 65, "magnetic_order": "none"}, "notes_on_the_results": {"notes": ["The plasma frequency is 7.83 eV along b, 7.53 along a and 6.34 along c, with a root mean square of 7.26. On their own k-mesh, these sums have 0.22 states per eV and atom at the Fermi level.", "The resistivity times λ is 10.5 × 10⁻¹⁶ Ω m² along b, 11.2 along a and 16.0 along c, with a harmonic mean of 12.1.", "The remaining notes are on the crystal's structure and ground state.", "The crystal's relaxation began in space group C2/m with 8 atoms in the primitive cell, and ended within 0.03 Å of the higher symmetry of space group Immm."]}, "run_times": {"this_property": ["r²SCAN single point with band energies, 23 runs (8 atoms, 405 k-points): from 7 s (bands at 153 k-points) to 25 s (bands at 953 k-points) on 16 vCPUs, summing to 6.3 min.", "BoltzTraP2, band interpolation and Boltzmann transport, 4 runs (8 atoms): from 12 s (5 bands, 153 irreducible k-points) to 56 s (6 bands, 3,066 irreducible k-points) on 4 vCPUs (AMD EPYC), summing to 95 s.", "BoltzTraP2, band interpolation and Boltzmann transport (8 atoms, 6 bands, 10,474 irreducible k-points): 5.5 min on 32 vCPUs (AMD EPYC).", "Together these used 4.7 vCPU-hours."]}}